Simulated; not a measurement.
{"formula": "ZrAl", "space_group": "Cmcm", "property": "plasma frequency and Fermi velocity", "method": {"name": "r²SCAN", "program": "The DFT code and BoltzTraP2 26.3.1", "known_error": "In our tests on 28 metals, its plasma frequencies missed the measured ones by 13% in the median and were mostly too high, most of all in the magnets Fe and FeSn, at 1.7 and 2.6 times the measured."}, "notes": ["BoltzTraP2 interpolated the bands from 1112 irreducible k-points. The sums over the Fermi surface are at 300 K, without spin–orbit coupling. The plasma frequency is Drude's, unscreened. All electrons are taken to have one mean free path λ, which isn't calculated. Correlations that make electrons heavier are left out."], "caution": "The crystal's structure or ground state is in some doubt; see the notes after the results.", "structure": {"cell": {"a": 3.369, "b": 10.904, "c": 4.275}, "sites": [["Zr", "4c", 0, 0.1592, 0.25], ["Al", "4c", 0, 0.4289, 0.25]], "relaxed_in": "r²SCAN", "starting_structure": "a calculated one from the Materials Project"}, "values": {"plasma_frequency_eV": 4.5, "rms_fermi_velocity_1e5_m_per_s": 5.12, "resistivity_times_mean_free_path_1e-16_ohm_m2": 13.1, "lowest_plasma_frequency_eV": 3.34, "highest_plasma_frequency_eV": 6.06, "resistivity_times_mean_free_path_along_best_axis_1e-16_ohm_m2": 7.32, "resistivity_times_mean_free_path_along_worst_axis_1e-16_ohm_m2": 22.2}, "ground_state": {"method": "r²SCAN", "program": "dft", "energy_above_hull_meV_per_atom": 22, "magnetic_order": "none"}, "notes_on_the_results": {"notes": ["The plasma frequency is 6.06 eV along a, 3.56 along c and 3.34 along b, with a root mean square of 4.50.", "The resistivity times λ is 7.32 × 10⁻¹⁶ Ω m² along a, 21.2 along c and 22.2 along b, with a harmonic mean of 13.1.", "The remaining notes are on the crystal's structure and ground state.", "Learned potentials relaxed some other structures of this formula and put them higher, and DFT didn't calculate them, so one may still be lower."]}, "run_times": {"this_property": ["r²SCAN single point with band energies, 4 runs (4 atoms, 576 k-points): from 5 s (bands at 168 k-points) to 7 s (bands at 428 k-points) on 4 vCPUs (AMD EPYC), summing to 24 s.", "r²SCAN single point with band energies (4 atoms, 576 k-points, bands at 1,112 k-points): 5 s on 16 vCPUs (AMD EPYC).", "BoltzTraP2, band interpolation and Boltzmann transport, 3 runs (4 atoms, 5 bands): from 5 s (168 irreducible k-points) to 9 s (1,112 irreducible k-points) on 4 vCPUs (Intel Xeon), summing to 20 s.", "Together these used 4.3 vCPU-minutes."]}}